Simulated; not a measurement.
{"formula": "YFeC", "space_group": "P4_2/mmc", "property": "Bader charges", "method": {"name": "r²SCAN, with Bader's analysis of the density", "program": "our DFT code", "known_error": "In our tests on over 100 crystals, our DFT code's and VASP's mean charges of an element differed by 0.01 e in the median, and by about 0.3 e at most, in perchlorates, where our DFT code's match a calculation with all the electrons."}, "notes": ["A Bader charge is not an oxidation state: in a salt it's usually smaller, and in an alloy it also counts how the atoms share the space.", "Our own script averages the atoms' charges, and gives any maximum of the density on a bond between two like atoms of a non-metal or metalloid to those atoms.", "Electrons between the atoms, as in an electride, count as an atom's unless the density has a maximum there.", "The remaining notes are on the crystal's structure and ground state.", "r²SCAN puts the magnetic metals Cr, Fe and Co too low in energy beside many of their compounds, so one that has been made can seem unstable, most of all where that element is among its competing phases.", "r²SCAN can give a metal moments that are too large, or that the real one lacks, and can choose the wrong order."], "values": {"mean_charges_e": {"Y": 1.81, "Fe": 0.05, "C": -1.86}, "mean_basin_volumes_Å3": {"Y": 14.7, "Fe": 17.9, "C": 15.3}}, "structure": {"cell": {"a": 3.714, "c": 6.945}, "sites": [["Y", "2e", 0, 0, 0.25], ["Fe", "2b", 0.5, 0.5, 0], ["C", "2c", 0, 0.5, 0]], "relaxed_in": "r²SCAN", "starting_structure": "a guess, made by putting other elements into another crystal's structure, and relaxing or resizing it with learned potentials"}, "ground_state": {"method": "r²SCAN", "program": "our DFT code", "energy_above_hull_meV_per_atom": 29, "magnetic_order": "antiferromagnetic"}, "run_times": {"this_property": ["Our DFT code, r²SCAN single point with Bader charges (12 atoms, 490 k-points, spin-polarised): 27 s on 16 vCPUs (Intel Xeon)."]}}